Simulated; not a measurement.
{"formula": "Sc2Se", "space_group": "Pnma", "property": "plasma frequency and Fermi velocity", "method": {"name": "r²SCAN", "program": "The DFT code and BoltzTraP2 26.3.1", "known_error": "In our tests on 28 metals, its plasma frequencies missed the measured ones by 13% in the median and were mostly too high, most of all in the magnets Fe and FeSn, at 1.7 and 2.6 times the measured."}, "notes": ["BoltzTraP2 interpolated the bands from 1001 irreducible k-points. The sums over the Fermi surface are at 300 K, without spin–orbit coupling. The plasma frequency is Drude's, unscreened. All electrons are taken to have one mean free path λ, which isn't calculated. Correlations that make electrons heavier are left out.", "These are the figures of the magnetic order that is given, and can change much with that order."], "caution": "The crystal's structure or ground state is in some doubt; see the notes after the results.", "values": {"plasma_frequency_eV": 1.94, "rms_fermi_velocity_1e5_m_per_s": 1.88, "resistivity_times_mean_free_path_1e-16_ohm_m2": 26.8, "lowest_plasma_frequency_eV": 1.8, "highest_plasma_frequency_eV": 2.15, "resistivity_times_mean_free_path_along_best_axis_1e-16_ohm_m2": 22.7, "resistivity_times_mean_free_path_along_worst_axis_1e-16_ohm_m2": 32.1, "spin_polarisation_of_current_percent": 6}, "structure": {"cell": {"a": 7.28, "b": 3.571, "c": 9.453}, "sites": [["Sc", "4c", 0.0106, 0.25, 0.174], ["Sc", "4c", 0.3365, 0.25, 0.9484], ["Se", "4c", 0.1934, 0.25, 0.6707]], "relaxed_in": "r²SCAN", "starting_structure": "a calculated one from the Alexandria database"}, "ground_state": {"method": "r²SCAN", "program": "dft", "energy_above_hull_meV_per_atom": 89, "magnetic_order": "ferromagnetic", "kind_of_order_is_decided_in_this_method": false}, "notes_on_the_results": {"notes": ["The plasma frequency is 2.15 eV along c, 1.85 along b and 1.80 along a, with a root mean square of 1.94.", "The resistivity times λ is 22.7 × 10⁻¹⁶ Ω m² along c, 27.3 along a and 32.1 along b, with a harmonic mean of 26.8.", "The mean plasma frequency is 1.41 eV for the majority spin and 1.33 eV for the minority spin, which add in squares. In these sums the two spins have 0.48 and 0.36 states per eV and atom, with root-mean-square velocities of 1.80 and 1.97 × 10⁵ m/s. With one relaxation time, the current's spin polarisation is 6%, in favour of the majority spin.", "The remaining notes are on the crystal's structure and ground state.", "Another structure of this formula, one built by analogy with a form of Sc₂Te, in space group Pnma too but with its atoms arranged differently, lies 63 meV per atom below the crystal.", "The magnetic order is undecided, since the lowest states are too close to rank with confidence. DFT often gives a metal weak moments that the real one lacks, so this one's may not be real."]}, "run_times": {"this_property": ["r²SCAN single point with band energies, 7 runs (12 atoms, 360 k-points, spin-polarised): from 48 s (bands at 380 k-points) to 98 s (bands at 1,001 k-points) on 16 vCPUs (AMD EPYC), summing to 7.8 min.", "BoltzTraP2, band interpolation and Boltzmann transport, 4 runs (12 atoms, 16 bands): from 4 s (66 irreducible k-points) to 10 s (1,001 irreducible k-points) on 4 vCPUs (AMD EPYC), summing to 22 s.", "Together these used 2.1 vCPU-hours."]}}